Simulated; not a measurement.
{"property": "formation energy and charge levels of a defect in a 2D semiconductor or insulator", "host": "monolayer SnS₂ (1T)", "formula": "SnS2", "defect": "an adatom of Te", "symbol": "Te_ad", "series": ["Adatoms on monolayer SnS₂, with what is put in changing", "Monolayers with Te as an adatom, with the host changing"], "method": "Plane-wave PAW DFT in our DFT code, on a free-standing monolayer that repeats only in its plane, with no symmetry and no vibrations. r²SCAN+rVV10 made 95 rough relaxations in a cell of 36 sites at one k-point, from different sites, remade bonds, random moves and net spins, and from the lowest neutral shapes among 120 relaxations in a learned potential. The search had no starts from the learned potential PET-MAD. In 3,051 other cases its starts gave a neutral form over 0.1 eV (4% of a typical gap) below the other first starts' in 1.0%, and such a form of another defect in 2.4%. That test covered only neutral states. r²SCAN+rVV10 relaxed the lowest few at each charge in the main cell of 108 sites at Γ, and HSE06, which has no dispersion here, relaxed the lowest few of those, and each charge's shape at the next. r²SCAN+rVV10 also tried HSE06's lowest. rev-vdW-DF2 relaxed only r²SCAN+rVV10's lowest, or failing that HSE06's. Each of these three functionals has its own lattice, which is held. Forces were brought under 0.025 eV/Å. The charges from −2 to +2 were tried. The screened hybrid is a single point on HSE06's structure. It is r²SCAN with a share of exact exchange that follows the sheet's calculated screening, from 13% at short range to 100% at long range. Spin–orbit coupling is only in the values that name it, which are single points with any moment along the normal. Each listed charge's lowest state in the main cell was tested by our DFT code's search for lower electronic states. A charged cell is corrected to a lone defect by our own form of the dielectric-slab correction (after Komsa and others, Phys. Rev. X 4, 031044), with r²SCAN+rVV10's static polarisabilities and the far atoms' potentials.", "lab_check_and_known_error": "This kind missed its lab check for levels, sites and ionisation energies, and passed it for the type of doping. The levels were measured by tunnelling in Mo and W dichalcogenides on substrates, while these sheets are free, and are themselves uncertain by 0.1 to 0.35 eV. With spin–orbit shifts added, HSE06's one-electron levels missed 21 measured depths by 0.30 eV on average (14% of the gap, against a mark of 10%), mostly by being shallower, and ordered 87% of clearly different pairs rightly. Its charge transition levels missed 12 by 0.29 eV (15%), the screened hybrid's by 0.27 (14%), and both ordered only 55% rightly. HSE06 had the measured type of doping in 24 of 26 cases, and the site, shape or spin in 10 of 14, some of them measured on thicker crystals, and two hosts' ionisation energies missed by 3% on average. Before doubtful measurements were set aside those were 25 of 29, 10 of 15 and, for three hosts, 6%. No formation energy was checked against a measurement. In r²SCAN+rVV10, and mostly in Mo and W dichalcogenides, a cell about twice as large moved formation energies and levels by 0.02 eV on average (under 1% of the mean energy or gap), though a shallow carrier's can move by 0.2. In that functional VASP repeated 49 formation energies to 0.02 eV on average (0.7% of their mean size), and 99 levels to under 0.01 eV (0.3% of the gap). In 59 cases from across this kind, a search with three times the starts found an HSE06 state that was over 0.1 eV lower (4% of a typical gap) at 10 of 195 charges, by up to 0.85 eV, though at none in a Mo or W dichalcogenide.", "definitions": "A defect counts as named while its guests stay near their sites and no other atom leaves its own by most of a bond. Other defects of the same atoms, such as swaps, weren't searched in full. Charge transition levels are thermodynamic, between the lowest shapes and spins found at each charge, and include the weakly screened energy of charging a sheet in vacuum. Of the band gaps, only the screened hybrid's and G₀W₀'s have that energy too, so a level just beyond another method's edge (a negative depth) can be inside a free sheet's gap. The screened hybrid's depths can be a few tenths of an eV too large, as its gap is mostly wider than G₀W₀'s and lacks spin–orbit coupling. A substrate or a dielectric would narrow the gap, and make donors and acceptors shallower. A carrier spreads over the cell if its mean weight on the outer half of the atoms is over 60% of that on all. A charge that is only such a carrier isn't counted, and a method that doesn't hold a charge has no value for its levels. A defect that is positive at mid-gap acts as a donor, and one that is negative as an acceptor, while a neutral one may still be a deep trap. There two charges are given where a level lies within 0.1 eV, and a neutral defect's spread carrier counts as given up. The screening length is 2π times the in-plane polarisability. One-electron levels are Kohn–Sham eigenvalues above that method's valence band, aligned by the far atoms with no charge correction. They're among the ten bands on either side of the last filled one, less those that spread over the cell. Without spin or spin–orbit coupling each holds two electrons. HSE06's solid reservoirs have r²SCAN+rVV10's cells, which are scaled to its own minimum unless they hold layers, chains or molecules. In a limit that is rich in one of the host's elements, the monolayer sets the other's, and no further compound is considered. A method in which the monolayer is unstable against its elements has no such limits. Heights count from the bent sheet, and nearest atoms are in Å from the defect's middle, with z along the normal. Moments are Hirshfeld's. A small v is a vacancy.", "notes": ["At the charge -1, r²SCAN+rVV10 didn't hold a further electron at the defect.", "At the charge -2, r²SCAN+rVV10 didn't hold a further electron at the defect.", "The charge +3 wasn't tried, and may be stable too."], "host_values": {"lattice_constants_Å": {"HSE06": [3.66], "r²SCAN+rVV10": [3.655], "rev-vdW-DF2": [3.683]}, "bonds_in_HSE06_Å": {"Sn–S": [2.56]}, "band_gap_eV": {"HSE06": 2.52, "screened hybrid": 3.58, "r²SCAN+rVV10": 1.95, "rev-vdW-DF2": 1.48, "r²SCAN+rVV10 with spin–orbit coupling": 1.96, "G₀W₀ from r²SCAN, on HSE06's structure": 3.38}, "valence_band_from_the_vacuum_eV": {"HSE06": -7.44, "screened hybrid": -8.03, "r²SCAN+rVV10": -7.11, "rev-vdW-DF2": -6.95, "r²SCAN+rVV10 with spin–orbit coupling": -7.11}, "static_screening_length_in_r²SCAN+rVV10_Å": 46.2, "carriers_trapped_by_the_perfect_sheet": {"about": "In the same cells and methods, the sheet with no defect was searched for a pair of holes or of electrons that traps itself, from joined atoms and broken bonds, and in HSE06 for a single carrier, from a few distortions. A positive depth means that they are lower trapped than in the band, and a negative one that the state is metastable. No barrier to trapping was calculated, and none of this was checked against a measurement.", "states": [{"carriers": "two holes", "structure_in_HSE06": "Of the host's atoms, these have drawn together: S–S from 3.66 to 2.11 Å. Of the host's atoms, these have drawn apart: S–Sn from 2.56 to 3.73 Å and S–Sn from 2.56 to 3.74 Å. The sheet bends by 0.2 Å across the cell.", "transition": "(+2/0)", "above_the_valence_band_eV": {"HSE06": 0.08, "screened hybrid": 0.51, "r²SCAN+rVV10": -0.37}}]}, "formation_energy_eV_per_formula_unit": {"HSE06": -1.36, "r²SCAN+rVV10": -1.38, "rev-vdW-DF2": -1.11}}, "formation_energy_when_neutral_eV": {"from solid Te (P3_121)": {"HSE06": 1.37, "r²SCAN+rVV10": 1.36, "rev-vdW-DF2": 1.15}}, "energy_released_as_the_free_neutral_atom_joins_the_sheet_eV": {"HSE06": 0.8, "r²SCAN+rVV10": 1.14, "rev-vdW-DF2": 1.49}, "charge_with_the_Fermi_level_at_mid_gap": {"HSE06": "+1 or 0", "screened hybrid": "+1 or 0", "r²SCAN+rVV10": "0", "rev-vdW-DF2": "0"}, "charges_stable_within_the_gap": {"HSE06": [2, 1, 0], "screened hybrid": [2, 1, 0]}, "charge_transition_levels": [{"transition": "(+2/+1)", "from_the_vacuum_eV": {"HSE06": -6.66, "screened hybrid": -6.82, "r²SCAN+rVV10": -6.78, "rev-vdW-DF2": -6.64, "r²SCAN+rVV10 with spin–orbit coupling": -6.83}, "above_the_valence_band_eV": {"HSE06": 0.79, "screened hybrid": 1.2, "r²SCAN+rVV10": 0.33, "rev-vdW-DF2": 0.3, "r²SCAN+rVV10 with spin–orbit coupling": 0.28}, "below_the_conduction_band_eV": {"HSE06": 1.74, "screened hybrid": 2.38, "r²SCAN+rVV10": 1.62, "rev-vdW-DF2": 1.18, "r²SCAN+rVV10 with spin–orbit coupling": 1.67}}, {"transition": "(+1/0)", "from_the_vacuum_eV": {"HSE06": -6.22, "screened hybrid": -6.27, "r²SCAN+rVV10": -6.35, "rev-vdW-DF2": -6.51, "r²SCAN+rVV10 with spin–orbit coupling": -6.3}, "above_the_valence_band_eV": {"HSE06": 1.23, "screened hybrid": 1.75, "r²SCAN+rVV10": 0.77, "rev-vdW-DF2": 0.44, "r²SCAN+rVV10 with spin–orbit coupling": 0.81}, "below_the_conduction_band_eV": {"HSE06": 1.3, "screened hybrid": 1.83, "r²SCAN+rVV10": 1.19, "rev-vdW-DF2": 1.04, "r²SCAN+rVV10 with spin–orbit coupling": 1.15}}], "agreement_of_the_methods": "HSE06, r²SCAN+rVV10 and rev-vdW-DF2 agree on the sign of the formation energy from the elements, and span 0.22 eV, or 16% of the largest. HSE06, screened hybrid, r²SCAN+rVV10 and rev-vdW-DF2 agree on its charge at mid-gap, though a level lies close to there. From the vacuum, the 4 functionals' (+2/+1) levels span 0.18 eV, or 7% of HSE06's gap. From the vacuum, the 4 functionals' (+1/0) levels span 0.29 eV, or 11% of HSE06's gap.", "states": [{"charge": 2, "method": "HSE06", "net_spin_μB": 0, "structure": "One Te lies 1.81 Å beyond the sheet's outer plane of atoms, bridging two atoms, with 2 S at 2.39 Å. Of the host's atoms, these have drawn apart: S–Sn from 2.56 to 3.11 Å (×2). The sheet bends by 0.2 Å across the cell.", "Bader_charges_e": ["Te +0.80"], "one_electron_levels_in_the_gap_eV": {"HSE06": ["0.36: filled, 50% on Te, 44% on S, 6% on Sn", "2.28: empty, 63% on S, 32% on Sn, 6% on Te"], "r²SCAN+rVV10 with spin–orbit coupling": ["0.29 (×2): filled", "1.66 (×2): empty"]}, "charge_correction_eV": 2.61, "nearest_atoms": ["Te 0.00 0.00 3.34", "S 0.95 1.45 1.70", "S -0.78 -1.55 1.70", "S -2.73 1.57 1.64", "Sn 1.10 -0.63 -0.08", "S 2.85 -1.65 1.39"], "next_states_found": [{"higher_by_eV": {"HSE06": 1.07}, "net_spin_μB": 2, "structure": "One Te lies 2.60 Å beyond the sheet's outer plane of atoms, in line with a site of S along the normal, with 1 S at 2.25 Å. Of the host's atoms, these have drawn apart: S–Sn from 2.56 to 3.05 Å and S–Sn from 2.56 to 3.07 Å."}]}, {"charge": 1, "method": "HSE06", "net_spin_μB": 1, "structure": "One Te lies 2.35 Å beyond the sheet's outer plane of atoms, in line with a site of S along the normal, with 1 S at 2.34 Å.", "largest_moments_μB": ["Te 0.84", "S 0.06"], "Bader_charges_e": ["Te +0.47"], "one_electron_levels_in_the_gap_eV": {"HSE06": ["0.33: up, filled, 65% on Te, 31% on S", "0.58: down, filled, 69% on Te, 26% on S", "1.76: down, empty, 68% on Te, 25% on S, 7% on Sn"], "r²SCAN+rVV10 with spin–orbit coupling": ["0.32: filled", "0.48: filled", "1.12: empty"]}, "charge_correction_eV": 0.7, "nearest_atoms": ["Te 0.00 0.00 3.79", "S -0.15 -0.09 1.46", "S 1.74 3.07 1.40", "S 3.53 -0.04 1.40", "S -1.95 3.12 1.45", "S 1.73 -3.25 1.45", "S -3.79 -0.05 1.47", "S -1.93 -3.26 1.47", "Sn -2.05 1.06 -0.01"], "next_states_found": [{"higher_by_eV": {"HSE06": 0.3}, "net_spin_μB": 1, "structure": "One Te lies 1.75 Å beyond the sheet's outer plane of atoms, bridging two atoms, with 2 S at 2.42 Å."}]}, {"charge": 0, "method": "HSE06", "net_spin_μB": 0, "structure": "One Te lies 2.28 Å beyond the sheet's outer plane of atoms, in line with a site of S along the normal, with 1 S at 2.32 Å.", "Bader_charges_e": ["Te +0.12"], "one_electron_levels_in_the_gap_eV": {"HSE06": ["1.37 (×2): filled, 70% on Te, 23% on S, 6% on Sn"], "r²SCAN+rVV10 with spin–orbit coupling": ["0.89 (×2): filled", "1.27 (×2): filled"]}, "nearest_atoms": ["Te 0.00 0.00 3.71", "S 0.00 0.00 1.39", "S -1.84 3.18 1.45", "S 1.84 3.18 1.45", "S -3.68 0.00 1.45", "S 3.68 0.00 1.45", "S 1.84 -3.19 1.45", "S -1.84 -3.19 1.45", "Sn 1.90 1.09 -0.04", "Sn -1.90 1.09 -0.04", "Sn 0.00 -2.20 -0.04"]}], "lowest_neutral_shapes_of_the_search": [{"method": "r²SCAN+rVV10, roughly, in the small cell", "above_the_lowest_eV": 0.0, "net_spin_μB": 0, "structure": "One Te lies 2.28 Å beyond the sheet's outer plane of atoms, in line with a site of S along the normal, with 1 S at 2.31 Å."}, {"method": "r²SCAN+rVV10, roughly, in the small cell", "above_the_lowest_eV": 0.5, "net_spin_μB": 0, "structure": "One S lies 0.35 Å outwards and 1.00 Å sideways from a site of S, with 1 Te at 2.33 Å and 2 Sn at 2.60 Å. From it, that site's other neighbours are 1 Sn at 3.62 Å. One Te lies 1.40 Å outwards and 1.05 Å sideways from a site of S, with 1 S at 2.33 Å and 1 Sn at 2.85 Å. The sheet bends by 0.2 Å across the cell."}, {"method": "r²SCAN+rVV10, roughly, in the small cell", "above_the_lowest_eV": 0.68, "net_spin_μB": 0, "structure": "One Te lies 1.03 Å beyond the sheet's outer plane of atoms, in a hollow, with 2 S at 2.58 Å and 1 Sn at 2.76 Å. Of the host's atoms, these have drawn apart: S–Sn from 2.57 to 3.39 Å (×2)."}, {"method": "r²SCAN+rVV10, roughly, in the small cell", "above_the_lowest_eV": 0.73, "net_spin_μB": 2, "structure": "One Te lies 2.33 Å beyond the sheet's outer plane of atoms, bridging two atoms, with 2 S at 2.94 and 2.97 Å."}], "run_times": ["r²SCAN+rVV10 single point in our DFT code (36 atoms): 12 s on 4 vCPUs (AMD EPYC).", "r²SCAN+rVV10 rough relaxations of the search, up to eight in turn, in our DFT code, 15 runs (37 atoms): 95 to 2,555 s each on 4 vCPUs (AMD EPYC 9755).", "relaxations with a learned potential, and not DFT (37 atoms): 10 s on one shared H100.", "r²SCAN+rVV10 single point in our DFT code, 5 runs (108 to 109 atoms): 27 to 185 s each on 16 vCPUs (AMD EPYC, AMD EPYC 9755).", "r²SCAN+rVV10 relaxation in our DFT code, 13 runs (109 atoms): 107 to 554 s each on 16 vCPUs (AMD EPYC 9755).", "HSE06 single point in our DFT code (108 atoms): 14 s on one H100.", "HSE06 relaxation in our DFT code, 7 runs (109 atoms): 12 to 31 s each on one H100.", "HSE06 search for a lower electronic state in our DFT code, 3 runs (109 atoms): 31 to 40 s each on one H100.", "r²SCAN+rVV10 search for a lower electronic state in our DFT code, 3 runs (109 atoms): 234 to 525 s each on 16 vCPUs (AMD EPYC 9755).", "screened hybrid single point in our DFT code (108 atoms): 26 s on one H200.", "screened hybrid single point with a search for a lower electronic state in our DFT code, 3 runs (109 atoms): 35 to 132 s each on one H100.", "rev-vdW-DF2 single point in our DFT code (108 atoms): 23 s on 16 vCPUs (AMD EPYC).", "rev-vdW-DF2 relaxation with a search for a lower electronic state in our DFT code, 3 runs (109 atoms): 109 to 353 s each on 16 vCPUs (AMD EPYC 9755).", "r²SCAN+rVV10 spin–orbit single point in our DFT code (108 atoms): 13 s on one H200.", "r²SCAN+rVV10 spin–orbit single point with a search for a lower electronic state in our DFT code, 3 runs (109 atoms): 11 to 30 s each on one H100."]}